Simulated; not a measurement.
{"formula": "Al2WO6", "space_group": "P-31m", "property": "band gap under pressure", "method": {"name": "r²SCAN, from cells of slightly less and more volume with the shape and atoms relaxed, at 0 K", "program": "our DFT code", "known_error": "In our tests of r²SCAN on nine mostly stiff crystals without moments, the gap's dE/d ln V was on average 1.0 eV from the measured one and its dE/dP 7 meV per GPa, though a soft crystal's error per GPa can be many times that."}, "notes": ["The slopes leave out spin–orbit coupling, which can change them.", "The remaining notes are on the crystal's structure and ground state.", "The gap in r²SCAN is typically 20 to 30% too narrow, by our tests."], "structure": {"cell": {"a": 4.755, "c": 4.274}, "sites": [["Al", "2c", "1/3", "2/3", 0], ["W", "1b", 0, 0, 0.5], ["O", "6k", 0.331, 0, 0.2405]], "relaxed_in": "r²SCAN", "starting_structure": "a calculated one, made by putting other elements into a structure from the Materials Project or the Crystallography Open Database and relaxing it with the learned potential PET-OMat"}, "values": {"gap_slope_with_pressure_meV_per_GPa": 10.0, "gap_slope_with_log_volume_eV": -2.71, "least_direct_gap_slope_with_log_volume_eV": -3.27, "hydrostatic_bulk_modulus_GPa": 270}, "ground_state": {"method": "r²SCAN", "program": "our DFT code", "energy_above_hull_meV_per_atom": 35, "band_gap_eV": 2.82, "band_gap_with_spin_orbit_eV": 2.73, "magnetic_order": "none"}, "repeats": [{"of": "a calculation under pressure", "report": ["This is VASP's calculation of the response to pressure, in r²SCAN, after the crystal was relaxed again.", "Under pressure: with 2% less and more volume (steps of 0.02 in ln V), and the shape and atoms relaxed, the pressure changes by +5.67 and −5.24 GPa, which is a bulk modulus of 273 GPa.", "The r²SCAN gap changes by +55 meV when squeezed and by −54 meV when stretched, so dE/d ln V is −2.73 eV and dE/dP is 10.0 meV per GPa.", "The least direct gap changes by +66 meV when squeezed and by −65 meV when stretched, so its dE/d ln V is −3.28 eV and its dE/dP is 12.0 meV per GPa.", "To allow for noise, this repeat takes a kink 1.5 times as large as a first run would. It may leave a strained cell's shape less fully relaxed, and doesn't refine its search for the band edges."], "run_times": {"this_calculation": ["The learned potential PET-OMat, finite-difference Hessian to precondition DFT's relaxation, 4 runs (9 atoms): 8 to 10 s each on 4 vCPUs (AMD EPYC), summing to 35 s."]}}], "notes_on_the_results": {"notes": ["With 2% less and more volume (steps of 0.02 in ln V), and the shape and atoms relaxed, the pressure changes by +5.63 and −5.18 GPa, which is a bulk modulus of 270 GPa. Each 1% of volume changes a by 0.34% and c by 0.33%.", "The r²SCAN gap changes by +54 meV when squeezed and by −54 meV when stretched, so dE/d ln V is −2.71 eV and dE/dP is 10.0 meV per GPa.", "The least direct gap changes by +66 meV when squeezed and by −65 meV when stretched, so its dE/d ln V is −3.27 eV and its dE/dP is 12.1 meV per GPa.", "The remaining notes are on the crystal's structure and ground state.", "Another structure of this formula, one from Alexandria in space group P4_2/mnm, lies 22 meV per atom below the crystal."]}, "run_times": {"this_property": ["Our DFT code, r²SCAN relaxation in a fixed cell, 5 runs (9 atoms, 576 k-points): from 4 s (1 step) to 9 s (4 steps) on 16 vCPUs (AMD EPYC), summing to 29 s.", "Our DFT code, r²SCAN single point with band energies, 3 runs (9 atoms, 150 k-points, bands at 50 k-points): 6 to 7 s each on 4 vCPUs (AMD EPYC), summing to 20 s.", "Together these used 9.1 vCPU-minutes."]}}